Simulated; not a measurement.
{"formula": "YScSe3", "space_group": "C2", "property": "orbital make-up of the electronic states", "method": {"name": "r²SCAN+rVV10, with Löwdin's projections of the states", "program": "our DFT code", "known_error": "In our tests on 61 crystals, our DFT code and VASP agreed within 0.05 eV on a centre and 1 point on a share nine times in ten, but another choice of orbitals often changes a share by 10 to 60% of itself, and typically moves a centre by 0.1 eV, or by 0.3 for an early metal's d and 0.7 for a metal's p."}, "notes": ["Our DFT code projects the states on free atoms' orbitals, made orthogonal by Löwdin's method, and our own script averages over energy, so counts and shares are approximate.", "A shell's centre is the mean energy of the middle 80% of its filled states, over all its element's atoms, and its marks are the means around their 10% and 90% points. Its count includes its share of the bonds, so a formally empty shell has one too.", "Energies are from the valence-band top, and states are counted down to −17 eV. A shell may have gaps between its marks, so its centre is a mean and needn't be a level. Weight in a distant band can pull a mark far out, and the centre too.", "The shares of the highest filled and the lowest empty state are means over any states that are degenerate with them. Those within 0.3 eV can differ, since a flatter band nearby can outweigh that state.", "The rest of the states lies in shells that aren't named, such as most elements' outer s, or in no orbital, as between the atoms. Most metals' empty p shells aren't projected on, so their neighbours' counts and shares take in part of that weight.", "The d shells of Y and Sc are wide enough to take in part of the neighbours' states, so their weight in the filled states can be too high.", "These states are calculated without spin–orbit coupling, which would split Se 4p."], "caution": "The crystal's structure or ground state is in some doubt; see the notes after the results.", "structure": {"cell": {"a": 6.935, "b": 11.879, "c": 6.69, "beta": 110.1}, "sites": [["Y", "2a", 0, 0, 0], ["Y", "2a", 0, 0.3314, 0], ["Sc", "2a", 0, 0.6672, 0], ["Sc", "2b", 0, 0.4987, 0.5], ["Se", "4c", 0.2304, 0.6647, 0.7486], ["Se", "4c", 0.2378, 0.508, 0.2553], ["Se", "4c", 0.2476, 0.3338, 0.7423]], "relaxed_in": "r²SCAN+rVV10", "starting_structure": "a calculated one from the Alexandria database"}, "values": {"filled_shells": {"Y 4d": {"electrons_per_atom": 1.8, "centre_eV": null, "lower_mark_eV": null, "upper_mark_eV": -1.3}, "Sc 3d": {"electrons_per_atom": 1.6, "centre_eV": null, "lower_mark_eV": null, "upper_mark_eV": -1.2}, "Se 4p": {"electrons_per_atom": 4.7, "centre_eV": -2.22, "lower_mark_eV": -3.6, "upper_mark_eV": -0.9}}, "shares_within_0.3_eV_of_the_valence_band_top_percent": {"Se 4p": 93, "Sc 3d": 3, "Y 4d": 2, "the rest": 2}, "shares_within_0.3_eV_of_the_conduction_band_bottom_percent": {"Sc 3d": 54, "Y 4d": 36, "Se 4p": 6, "the rest": 4}, "shares_of_the_highest_filled_state_percent": {"Se 4p": 97, "Sc 3d": 1, "the rest": 2}, "shares_of_the_lowest_empty_state_percent": {"Sc 3d": 53, "Y 4d": 38, "Se 4p": 4, "the rest": 4}}, "ground_state": {"method": "r²SCAN+rVV10", "program": "our DFT code", "energy_above_hull_meV_per_atom": 25, "magnetic_order": "none"}, "notes_on_the_results": {"notes": ["Part of Y 4d lies far down, among the s bands, which pull its lower mark down to −11.3 eV, and can pull its centre too, which comes out at −3.25 eV, so neither is given as a value.", "Part of Sc 3d lies far down, among the s bands, which pull its lower mark down to −7.9 eV, and can pull its centre too, which comes out at −2.45 eV, so neither is given as a value.", "The remaining notes are on the crystal's structure and ground state.", "At its size, the gap in r²SCAN+rVV10 is typically 20 to 40% too narrow, by our tests, and can be under half the real one."]}, "run_times": {"this_property": ["Our DFT code, r²SCAN+rVV10 single point with density of states (10 atoms, 100 k-points, 900-point k-mesh for the density of states): 66 s on 16 vCPUs (AMD EPYC)."]}}